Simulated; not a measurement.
{"formula": "Pd5In2Bi", "space_group": "I4/mmm", "property": "orbital make-up of the electronic states", "method": {"name": "r²SCAN, with Löwdin's projections of the states", "program": "our DFT code", "known_error": "In our tests on 61 crystals, our DFT code and VASP agreed within 0.05 eV on a centre and 1 point on a share nine times in ten, but another choice of orbitals often changes a share by 10 to 60% of itself, and typically moves a centre by 0.1 eV, or by 0.3 for an early metal's d and 0.7 for a metal's p."}, "notes": ["Our DFT code projects the states on free atoms' orbitals, made orthogonal by Löwdin's method, and our own script averages over energy, so counts and shares are approximate.", "A shell's centre is the mean energy of the middle 80% of its filled states, over all its element's atoms, and its marks are the means around their 10% and 90% points. Its count includes its share of the bonds, so a formally empty shell has one too.", "Energies are from the Fermi level, and states are counted down to −12 eV, or −17 for In 5s, In 5p, Bi 6s and Bi 6p. A shell may have gaps between its marks, so its centre is a mean and needn't be a level. Weight in a distant band can pull a mark far out, and the centre too.", "Densities of states are of both spins, and are converged to about 5%, except beside narrow peaks and in dips. Those at the Fermi level are averaged over about 0.1 eV, so beside a steep edge they take in its tail.", "The rest of the states lies in shells that aren't named, such as most elements' outer s, or in no orbital, as between the atoms. Most metals' empty p shells aren't projected on, so their neighbours' counts and shares take in part of that weight.", "These states are calculated without spin–orbit coupling, which would split Bi 6p and In 5p."], "caution": "The crystal's structure or ground state is in some doubt; see the notes after the results.", "values": {"filled_shells": {"Pd 4d": {"electrons_per_atom": 9.4, "centre_eV": -2.83, "lower_mark_eV": -4.5, "upper_mark_eV": -1.2}, "In 5s": {"electrons_per_atom": 1.0, "centre_eV": -6.61, "lower_mark_eV": -8.4, "upper_mark_eV": -2.3}, "In 5p": {"electrons_per_atom": 2.0, "centre_eV": -3.8, "lower_mark_eV": null, "upper_mark_eV": -0.6}, "Bi 6s": {"electrons_per_atom": 1.7, "centre_eV": -11.08, "lower_mark_eV": -12.2, "upper_mark_eV": -2.4}, "Bi 6p": {"electrons_per_atom": 3.0, "centre_eV": -3.98, "lower_mark_eV": -5.9, "upper_mark_eV": -0.6}}, "states_at_the_fermi_level_per_eV_per_atom": 0.38, "mean_states_per_eV_per_atom_in_ranges_from_the_fermi_level": {"−1.5 to 0 eV": 0.82, "−0.3 to 0 eV": 0.43, "0 to 0.3 eV": 0.33, "0 to 1.5 eV": 0.31}, "shares_at_the_fermi_level_percent": {"Pd 4d": 46, "In 5p": 18, "Bi 6p": 17, "In 5s": 5, "Bi 6s": 2, "the rest": 12}, "states_at_the_fermi_level_per_eV_per_atom_of_its_element": {"Pd 4d": 0.27, "In 5s": 0.082, "In 5p": 0.27, "Bi 6s": 0.061, "Bi 6p": 0.52}}, "structure": {"cell": {"a": 4.692, "c": 12.743}, "sites": [["Pd", "2a", 0, 0, 0], ["Pd", "8g", 0, 0.5, 0.1291], ["In", "4e", 0, 0, 0.2377], ["Bi", "2b", 0, 0, 0.5]], "relaxed_in": "r²SCAN", "starting_structure": "a calculated one from the Alexandria database"}, "ground_state": {"method": "r²SCAN", "program": "our DFT code", "energy_above_hull_meV_per_atom": 100, "magnetic_order": "none"}, "notes_on_the_results": {"notes": ["Part of In 5p lies far down, among the s bands, which pull its lower mark down to −7.5 eV, so that isn't given as a value.", "Within 1.5 eV of the Fermi level the density of states, per eV and atom and averaged over about 0.1 eV, is highest (2.51) at the lower end of that range. Within 1.5 eV of the Fermi level it is lowest (0.23) at +1.05 eV.", "The remaining notes are on the crystal's structure and ground state.", "The crystal's relaxation moved far from the starting structure."]}, "run_times": {"this_property": ["Our DFT code, r²SCAN single point with density of states (8 atoms, 8×8×8 k-mesh, 15×15×15 k-mesh for the density of states): 15 s on 16 vCPUs (AMD EPYC)."]}}